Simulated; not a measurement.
{"formula": "Ca3(BH4)3(BO3)", "space_group": "Cmc2_1", "property": "barrier to an ion's migration", "of": {"ion": "Ca", "charge": 2, "mechanism": "interstitial", "path": "the easiest"}, "method": {"name": "r²SCAN in a supercell, on paths from nudged elastic bands in the learned potential PET-OMat", "program": "The DFT code, with UPET 0.3.1 and ASE 3.30 for the paths", "known_error": "For insulators' own interstitials we have compared only four barriers with measurements, and plain r²SCAN was 0.2 to 0.4 eV too low for F in three fluorites, and 0.06 for Ag in AgBr; the highest of those barriers is about 1.0 eV."}, "notes": ["The barrier is the least energy, above the lowest form of one isolated interstitial, at which the hops that were found join into an endless path. The energy to make the interstitial, its binding to other defects, and zero-point motion are left out.", "The potential's own figures and the hops' lengths come from structures that the learned potential PET-OMat relaxed and DFT didn't. The potential was trained on PBE, and has no notion of charge.", "Within one search, any second potential only recalculates the energies, with no atom moved, and its figures aren't given here.", "The search follows a limited number of forms and hops, and can miss a lower path.", "Fixed settings of the search for hops, unless a run says otherwise: BFGS relaxes the defect's forms to 0.015 eV/Å or for 150 steps, whichever comes first. Each hop is first relaxed halfway along, in up to 5 of the roomiest ways past the atoms in between. Only hops that may bear on a barrier, and a few more, get a band, by one of those ways. Another way gets one only if its middle lies below that band's top, so a lower way can be missed. A band starts with 5 to 9 images between its ends, and has springs of 1 eV/Å² and the improved tangent. FIRE moves it to 0.3 eV/Å or for 25 steps, and then, with its top image climbing and looser limits for the others, to 0.04 eV/Å or for 80 steps. A band that passes a resting place is split there. A top image that hasn't settled is then moved on its own, by BFGS. A hop is given up if its ends relax to other places, if over 0.12 eV/Å is left on its top image, or if an atom jumps over 2.2 Å between images. In a larger cell BFGS relaxes each form and saddle to 0.01 eV/Å or for 110 steps, with a saddle kept from moving along its unstable mode, or along its band if none is found. It counts as lost there if its fastest atom's distance to one of its 4 nearest neighbours changes by over 0.3 Å. Any band still running 120 minutes into the search is stopped, and so is any relaxation at 180 minutes.", "Fixed settings of the denser bands in PET-OMat: up to 12 hops that still have no saddle, and may decide the easiest path or the barrier that was asked for, get such bands from two starts, and keep the lower. Those have 7 to 35 images between their ends, whatever number the run has set, and springs of 5 eV/Å². FIRE moves them whole for up to 250 steps, and only then do their top images climb, by BFGS. They are given up 220 minutes into the search, and in this potential the search's other two limits on time are 180 minutes longer than usual.", "Fixed settings of DFT's correction of a hop: it takes up to 10 quasi-Newton steps, which start from the potential's force constants and move no atom over 0.2 Å. They end once the next is predicted to change the energy by under 0.02 eV, or 0.06 after the last that is allowed, and that change is added. A saddle whose first forces reach 0.15 eV/Å (rms) is also tested by a step off it, if any step is left.", "The remaining notes are on the crystal's structure and ground state.", "The gap in r²SCAN is typically 20 to 30% too narrow, by our tests."], "caution": "Some of these results are doubtful; see the notes after them.", "values": {"barrier_eV": 1.96, "path_crosses_the_crystal": "in the ab plane", "hops_calculated_in_DFT": [{"between": "two like interstitial sites", "atoms_move_by_Å": [4.51, 3.56], "saddle_above_the_lowest_form_eV": 1.96}, {"between": "two like interstitial sites", "atoms_move_by_Å": [4.24, 4.14], "saddle_above_the_lowest_form_eV": 2.18}, {"between": "two like interstitial sites", "atoms_move_by_Å": [4.22, 4.1], "saddle_above_the_lowest_form_eV": 2.36}, {"between": "two like interstitial sites", "atoms_move_by_Å": [4.38, 4.08], "saddle_above_the_lowest_form_eV": 2.43}, {"between": "two like interstitial sites", "atoms_move_by_Å": [4.36, 4.15], "saddle_above_the_lowest_form_eV": 2.78}, {"between": "two like interstitial sites", "atoms_move_in_step": false, "atoms_move_by_Å": [4.48, 4.45], "saddle_above_the_lowest_form_eV": 3.38}], "neighbours_of_the_ion_that_moves_farthest": {"at_the_limiting_saddle": "6 H at 2.20 to 2.39 Å and 2 O at 2.29 to 2.40 Å", "nearest_other_atom_there": "B at 2.50 Å"}, "by_the_learned_potential_alone": {"barrier_without_size_correction_eV": 1.8, "energies_along_the_limiting_hop_without_size_correction_eV": [0.0, 0.36, 0.97, 1.34, 1.67, 1.8, 1.72, 1.73, 1.35, 0.59, 0.0], "limiting_hop_bows_by_Å": 0.8}}, "structure": {"cell": {"a": 8.937, "b": 7.999, "c": 11.748}, "sites": [["Ca", "4a", 0, 0.0793, 0], ["Ca", "8b", 0.2318, 0.2217, 0.2684], ["H", "4a", 0, 0.3508, 0.7928], ["H", "4a", 0, 0.4105, 0.3339], ["H", "8b", 0.1088, 0.4879, 0.1932], ["H", "8b", 0.1245, 0.2405, 0.4523], ["H", "8b", 0.1623, 0.3356, 0.979], ["H", "8b", 0.1799, 0.1238, 0.5945], ["H", "8b", 0.2442, 0.3575, 0.5643], ["B", "4a", 0, -0.001, 0.7758], ["B", "4a", 0, 0.4931, 0.754], ["B", "8b", 0.2235, 0.2213, 0.5216], ["O", "4a", 0, 0.1233, 0.1932], ["O", "8b", 0.1329, 0.0485, 0.8241]], "relaxed_in": "r²SCAN", "starting_structure": "a calculated one from the Materials Project"}, "ground_state": {"method": "r²SCAN", "program": "dft", "energy_above_hull_meV_per_atom": 0, "magnetic_order": "none"}, "notes_on_the_results": {"notes": ["The supercell has 88 atoms and repeats every 8.0 Å, with the crystal's lattice held. The interstitial is made by adding Ca²⁺, against a uniform background charge, so no polaron goes with it. PET-MAD was tried first, but didn't reach the saddle of a hop that might decide the barrier.", "As the potential relaxes it in this supercell, without DFT, the interstitial is at (0.00, 0.52, 0.01), with 10 H at 2.26 to 2.54 Å and 6 B at 2.80 to 3.15 Å.", "The barrier isn't corrected for the strain between the defect and its periodic copies, which is often worth 0.1 eV. The potential's correction, from a cell of 176 atoms (12.0 Å), wasn't applied, since not every form and saddle could be followed into that cell. With the larger cell's energies, the potential's own barrier would go from 1.80 to 0.09 eV. No elastic band was run there, and its forms and saddles were only relaxed again, so one of them may have turned into another. By a sum over point charges, the charge's interaction with its copies makes the barrier too high by about 0.4 eV divided by the static permittivity, which wasn't calculated.", "On the potential's interstitial and saddle, r²SCAN found forces of 0.12 eV/Å (rms). Relaxing them in r²SCAN moved atoms by up to 0.12 Å. That took 1 step for the interstitial and 1 step for the saddle.", "No barrier is given for all three directions, since the search in the learned potential failed to reach the saddle of a hop that may decide the barrier, and a second search, in PET-OMat, gave no sound path either."]}, "run_times": {"this_property": ["The learned potential PET-MAD, relaxations and nudged elastic bands for an interstitial's hops, then single points of the smaller cell in PET-OMat (89 atoms, at least 33 paths, minima and saddles relaxed again with 177 atoms): 5.5 h on 16 vCPUs (AMD EPYC).", "The learned potential PET-OMat, relaxations and nudged elastic bands for an interstitial's hops, then single points of the smaller cell in PET-MAD (89 atoms, at least 6 paths, minima and saddles relaxed again with 177 atoms): 3.8 h on 16 vCPUs (AMD EPYC).", "The learned potential PET-OMat, finite-difference Hessian to precondition DFT's steps, 7 runs (89 atoms): 53 s to 1.7 min each on 4 vCPUs, summing to 8.3 min.", "r²SCAN single point, 20 runs (89 atoms, 1 k-point, charged cell): 8 to 15 s each on 4 vCPUs, summing to 3.5 min.", "Together these used 150 vCPU-hours."]}}